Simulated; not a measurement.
{"material": "amorphous Sb₁₉Ge₁₂Se₆₉", "nominal_atomic_percent": {"Ge": 12.0, "Sb": 19.0, "Se": 69.0}, "how_its_cells_were_made": "A learned potential (a NEP) cooled 6 melts of about 100 atoms (starting temperature 1200 K) at 0.7 K/ps, under 0.3 GPa, and another, PET-MAD, annealed them. VASP, in r²SCAN+rVV10 without spin, then relaxed each glass's atoms and volume at 0 K. The melts were cooled under a load, which was chosen to bring six trial glasses near their measured densities. So fast a quench leaves more disorder than a real glass has, and the composition may really crystallise or unmix.", "cell": "Number 6 of 6. One cell's values scatter about the glass's.", "atoms_in_the_cell": {"Ge": 12, "Sb": 20, "Se": 71}, "structure": {"method": "A learned potential's quench, last relaxed in r²SCAN+rVV10 by our DFT code.", "cubic_cell_side_angstrom": 14.603, "positions_angstrom": {"Ge": [[0.49, 5.38, 13.13], [6.33, 5.15, 1.04], [10.71, 14.48, 2.71], [4.08, 12.96, 2.82], [1.65, 13.0, 9.86], [6.47, 9.86, 11.1], [2.61, 3.68, 10.65], [0.84, 5.08, 4.67], [14.55, 8.06, 11.67], [12.49, 2.29, 4.94], [9.86, 6.07, 7.5], [12.62, 3.75, 8.4]], "Sb": [[0.69, 9.62, 2.92], [2.22, 0.83, 14.13], [9.68, 12.48, 10.34], [7.46, 8.59, 5.82], [10.09, 2.78, 11.2], [12.63, 8.22, 0.83], [3.16, 12.44, 6.4], [10.59, 4.58, 0.57], [7.8, 7.7, 13.93], [0.23, 13.88, 3.0], [8.13, 3.79, 5.82], [4.47, 5.81, 8.05], [11.71, 10.89, 3.68], [12.86, 14.36, 9.65], [5.04, 13.04, 9.92], [13.53, 10.61, 8.9], [3.93, 5.25, 3.64], [7.06, 1.08, 2.43], [13.51, 2.09, 0.67], [7.76, 12.23, 3.82]], "Se": [[13.77, 4.78, 0.36], [12.9, 9.64, 12.42], [13.11, 9.0, 6.83], [4.9, 3.02, 10.6], [11.69, 9.49, 10.4], [1.45, 7.56, 13.44], [3.15, 11.19, 9.74], [7.01, 0.0, 4.74], [1.55, 6.26, 2.77], [8.81, 14.28, 8.67], [13.88, 0.43, 5.2], [14.54, 11.56, 4.52], [13.66, 5.89, 11.3], [4.74, 8.22, 10.71], [13.29, 4.3, 3.98], [2.92, 14.27, 4.45], [11.51, 12.67, 8.14], [2.78, 11.62, 1.29], [8.88, 8.2, 7.99], [4.55, 8.54, 1.44], [5.08, 9.08, 6.92], [5.21, 14.23, 1.18], [2.56, 3.48, 5.0], [7.75, 13.66, 12.15], [10.3, 9.54, 0.72], [12.65, 2.88, 10.64], [5.02, 8.86, 13.74], [11.14, 10.02, 6.12], [9.86, 5.64, 5.19], [8.47, 4.36, 8.42], [4.88, 13.99, 7.51], [12.57, 13.79, 1.44], [6.3, 7.24, 2.32], [14.11, 10.32, 0.65], [5.14, 11.31, 4.06], [2.42, 5.82, 9.79], [8.46, 8.7, 11.63], [14.21, 12.5, 11.02], [1.25, 1.9, 1.81], [10.29, 6.34, 13.23], [5.81, 11.14, 13.01], [8.38, 4.53, 2.06], [4.6, 3.65, 1.62], [1.29, 13.01, 0.02], [11.28, 2.33, 7.02], [2.73, 0.18, 10.94], [9.52, 9.46, 2.95], [12.07, 6.07, 8.34], [6.41, 5.53, 13.34], [6.85, 11.1, 9.17], [0.26, 3.54, 7.69], [3.76, 8.21, 5.1], [6.18, 6.53, 9.92], [13.02, 8.21, 3.41], [6.17, 5.38, 5.59], [10.67, 2.18, 3.36], [8.16, 11.12, 6.13], [2.31, 3.85, 13.03], [8.91, 14.22, 1.21], [0.9, 13.4, 7.65], [10.33, 2.43, 13.77], [11.17, 14.21, 11.64], [7.35, 0.54, 10.38], [14.43, 0.95, 13.12], [5.0, 3.25, 8.27], [10.42, 13.16, 4.64], [1.56, 8.55, 5.89], [0.87, 6.42, 6.7], [9.46, 5.31, 11.25], [1.34, 2.07, 9.35], [0.81, 8.86, 9.63]]}}, "density": {"method": "The volume that VASP's r²SCAN+rVV10 gave after the learned potential's quench.", "known_error": "It was about 4% under the measured density in 32 chalcogenide glasses and films.", "g_per_cm3": 4.75}, "thermal_conductivity": {"method": "Calculated by the harmonic theory of Allen and Feldman, in r²SCAN+rVV10 without spin, by our plane-wave PAW DFT code. That relaxed the cell's atoms again at its volume, to 0.003 eV/Å, and found its force constants by perturbation theory, at 300 eV and Γ. They were interpolated to 4×4×4 wavevectors. The long-ranged forces of the Born charges are left out in this cell, where the filled and empty levels at that k-point, which may be a defect's, lie within 0.5 eV, and the levels there are smeared by 0.05 eV. A mode's diffusivity sums its couplings to the others by the heat flux, and we gave that sum's delta function a Gaussian's standard deviation of 0.35 meV, which is four spacings of the lower half of the modes. The modes have Bose–Einstein statistics, and the structure is frozen at every temperature. Anharmonicity, the long free paths of sound waves, any electrons' heat and a film's interfaces are left out.", "known_error": "It usually reads low, and it failed its check on changes. For about 35 chalcogenide glasses and films at room temperature, it gave a median of about 0.75 of the measured value, and 0.6 to 1.15 for eight in ten. Most bulk selenides read about 0.7, as did Ge₂Sb₂Te₅, the best-measured film, while one laboratory's films and two Te-rich glasses mostly read high. It followed the changes among bulk Ge–Ga–Se glasses, but among like tellurides it did worse than assuming none. Other temperatures are unchecked, and many such glasses soften or crystallise below 600 K.", "at_300_k_w_per_m_k": 0.149, "along_x_y_and_z_at_300_k_w_per_m_k": [0.181, 0.14, 0.127], "by_temperature_w_per_m_k": {"100 K": 0.136, "150 K": 0.144, "200 K": 0.147, "250 K": 0.148, "300 K": 0.149, "400 K": 0.15, "500 K": 0.15, "600 K": 0.151}}, "run_times": ["r²SCAN+rVV10 relaxation, perturbation theory and Allen–Feldman sums in our DFT code (103 atoms): 1,130 s on 16 vCPUs (AMD EPYC)."]}